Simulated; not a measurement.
{"formula": "KSe2Br4", "space_group": "P1", "property": "spin–orbit splittings at the band edges", "method": {"name": "r²SCAN with spin–orbit coupling", "program": "dft", "known_error": "In our tests on 11 semiconductors with no atom heavier than tellurium, r²SCAN's split-off energies were typically 5% under the measured ones (in Carrier and Wei, arXiv:cond-mat/0403409), while its gaps are usually too narrow, and its spin splittings have had only one test against measurement (Sakano et al., arXiv:1205.3005)."}, "notes": ["The bands, and so the gap, were made self-consistent with spin–orbit coupling, with no atom moved.", "Coordinates of k are in the reciprocal axes of the conventional cell.", "The remaining notes are on the crystal's structure and ground state.", "The gap of a halide in r²SCAN+rVV10 is typically 25 to 35% too narrow, by our tests."], "caution": "The crystal's structure or ground state is in some doubt; see the notes after the results.", "values": {"r²SCAN_gap_without_the_coupling_eV": 1.87, "r²SCAN_gap_with_the_coupling_eV": 1.83, "valence_top_at": "near k = (0.46, 0.04, −0.46)", "conduction_bottom_at": "near k = (0.3, 0.59, 0.44)", "valence_spin_splitting_meV": 6, "valence_spin_splitting_coefficient_α_eV_Å": 0.05, "conduction_spin_splitting_meV": 53}, "structure": {"cell": {"a": 7.321, "b": 7.959, "c": 9.195, "alpha": 79.17, "beta": 91.78, "gamma": 64.48}, "sites": [["K", "1a", 0, 0, 0], ["K", "1a", 0.2171, 0.4348, 0.6618], ["Se", "1a", 0.2305, 0.1799, 0.3911], ["Se", "1a", 0.2695, 0.4154, 0.2395], ["Se", "1a", 0.5671, -0.0498, 0.8613], ["Se", "1a", 0.5726, 0.6474, 0.807], ["Br", "1a", 0.0684, 0.7045, 0.3294], ["Br", "1a", 0.1842, 0.8404, 0.7052], ["Br", "1a", 0.4909, 0.73, 0.0905], ["Br", "1a", 0.516, 0.2449, 0.9957], ["Br", "1a", 0.6479, 0.0846, 0.6206], ["Br", "1a", 0.6569, 0.6213, 0.558], ["Br", "1a", 0.9469, 0.4433, 0.9218], ["Br", "1a", 0.9005, 0.2107, 0.3068]], "relaxed_in": "r²SCAN+rVV10", "starting_structure": "a calculated one from the Alexandria database"}, "ground_state": {"method": "r²SCAN+rVV10", "program": "dft", "energy_above_hull_meV_per_atom": 70, "magnetic_order": "none"}, "notes_on_the_results": {"notes": ["Without the coupling, neither edge is a threefold level that lies clear of the other bands, so no split-off energy is given.", "Spins at the valence edge: the band's two branches lie 6.1 meV apart. The edge lies 0.066 Å⁻¹ from the zone-boundary point k = (0.5, 0, −0.5), where time reversal makes them meet, and under 1 meV higher than the band there. Near that point they part by 2αk, with a linear coefficient α of 0.05 eV Å roughly across [1 −2 1] and under 0.05 along it. The spins mix Rashba's pattern with a radial one. Their component along any one axis makes up at most 44% of their squared length, with each direction of k weighted by its splitting squared. Rashba's pattern makes up 40% of the spins' squared length, with the same weights.", "Spins at the conduction edge: the band's two branches lie 53 meV apart, with their spins roughly along [3 2 −3]. The edge is a valley away from the k-points at which time reversal makes them meet, so it has no linear coefficient. Of such points the band comes nearest to the edge at the zone-boundary point k = (0, 0.5, 0.5), 42 meV higher, near which its branches part by 2αk, with α of 0.23 eV Å roughly along [2 3 0], 0.12 roughly along [3 −2 0], and next to nothing at right angles to both.", "The remaining notes are on the crystal's structure and ground state.", "The crystal's relaxation moved far from the starting structure."]}, "run_times": {"this_property": ["r²SCAN single point (14 atoms, 24 k-points): 23 s on 4 vCPUs (Intel Xeon).", "r²SCAN single point (14 atoms, 100 k-points): 28 s on 16 vCPUs (Intel Xeon).", "r²SCAN single point with band energies, 2 runs (14 atoms, 24 k-points): 29 s (bands at 83 k-points) and 46 s (bands at 108 k-points) on 16 vCPUs (Intel Xeon).", "r²SCAN single point with band energies (14 atoms, 24 k-points, bands at 15 k-points): 36 s on 4 vCPUs (Intel Xeon).", "r²SCAN+SOC single point with band energies (14 atoms, 24 k-points, with a search for the band edges over many further k-points): 2.2 min on 16 vCPUs (Intel Xeon).", "Together these used 67 vCPU-minutes."]}}